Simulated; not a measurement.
{"what": "the O 1s, Hf 4f and Ta 4f XPS lines at a defect", "defect": "interstitial O", "place": "2.2 Å from the electrode's outer plane at interface 1", "stack": "amorphous HfO₂ between TaN(001) electrodes with 4.8 more O per nm²", "series": ["XPS lines: Interstitial O, in a stack of amorphous HfO₂ between TaN(001) electrodes with 4.8 more O per nm², by its depth", "XPS lines: Interstitial O at the interface, for amorphous HfO₂ between electrodes, by the electrode", "XPS lines: Interstitials at interface 1, in a stack of amorphous HfO₂ between TaN(001) electrodes with 4.8 more O per nm², by the element"], "model": "The clean cell has 313 atoms and an area of 126 Å², with sides of 11.2 and 11.2 Å. It repeats the electrode and the oxide with no vacuum, so it's a shorted capacitor with two interfaces, whose outer planes of metal are 19.8 Å apart. The electrode is 5 atomic planes of stoichiometric rock-salt TaN(001). It has r²SCAN's lattice. The oxide has 6 O atoms beyond its formula for each interface. So thin a glass lies partly in layers along the electrodes. The learned potential PET-MAD melted the oxide and cooled it over 19 ps to its bulk's density, with springs that kept the electrode whole and the layers from mixing. r²SCAN took the lowest of 3 such stacks, tried 14 local disturbances on it (none of the last round lowered it by over 0.06 eV), and relaxed its atoms and period. It is one model, and a real interface has many structures. A barrier comes from a straight line through the oxide's inner potentials, extended towards the metal, though in a glass they can bend. ", "method": "XPS binding energies by ΔSCF in VASP 6.6.1, with plane waves to 420 eV and PAW potentials, in the meta-GGA r²SCAN, the meta-GGA LAK and the GGA PBEsol, each self-consistent. A binding energy is the total energy with one core electron taken from one atom, less the ground state's, with the atoms held. The valence electrons relax about the hole. The hole is spherical and has no spin, and the other core electrons are frozen, so there are no multiplets, spin–orbit splittings, satellites or widths. The structures were relaxed beforehand in our DFT code's r²SCAN. The runs have the one k-point (¼, ¼, 0), 0.2 eV of Gaussian smearing and no spin. The electron goes to the Fermi level, so the cell stays neutral. The hole's periodic images are removed by this study's own model of a Gaussian charge between grounded plates, with the oxide's calculated optical permittivity. The metal's electrons screen the hole, partly on its own atom, whose gain is counted in the bands within about 1 eV of the Fermi level. Holes are made only in the metal and within about 5.5 Å of it, since in so small a cell a further one and its images can pull the oxide's conduction band down to the Fermi level. The defect has the lowest form that a search found near its site, from starts that were built by rule or proposed by learned potentials. It's named as it was built, and its bonds show what it became. Only a few of the added and near atoms have a hole. Most near ones were picked for a bond to an added atom or for the largest change of their potential in our DFT code, so they aren't typical. The Fermi level sets its charge. Its own images are removed by that model too, with the static permittivity and a charge that is fitted to the far atoms' levels. The PAW files are Hf_sv_GW, N, O and Ta_sv_GW. Where mixing didn't settle, a run went on by direct minimisation, and any error from FEXCP is that first try's.", "known_errors": "Against measurements, this study's HSE06 values (r²SCAN's at metals) were off on average by 0.32 eV (28.4%) in 55 shifts of atoms at interfaces or defects (with the right sign in 50 of the 51 of 0.3 eV or more), 0.33 eV (12.1%) in 16 shifts between layers (with the right sign in 16 of the 16 of 0.3 eV or more) and 0.42 eV (42% of a typical shift of 1 eV) in 38 lines counted from another element's or from a metal's Fermi level. Our marks are 25% with nine right signs in ten for each of the first two groups, and 0.5 eV for the third. By those, the first misses. Without GeO₂'s values, whose miss led us to change Ge's PAW file, the first group was 0.29 eV (26.6%) off, and the first misses. 49 more measured values have no calculated one. A measured peak's assignment to a bonding is itself often inferred, and some were measured on another shell, as Ga's and Ge's 3d. Of the shifts in the first two groups, O's 12 were 0.50 eV (32.1%) off. As a test of the frozen core, HSE06's shifts between gas molecules were set against all-electron ΔSCF in PySCF: O 1s was, on average over 15 shifts, 0.02 eV (1%) off; Hf 4f was, on average over 3 shifts, 0.29 eV (21%) too large; Ta 4f was, in one shift, 0.02 eV (1%) too small. The oxide's binding energies include this model's interface dipole, and are probably too high: against 18 measurements, such stacks' barriers for electrons in our DFT code's HSE06 were 0.8 eV off on average (25%) with oxidised interfaces and 1.3 eV (42%) with stoichiometric ones, mostly too low. In r²SCAN, in two stacks on Ru, a 4 × 4 mesh of k-points lowered the metal's line by 0.12 to 0.13 eV, which can be most of a metal atom's shift, and six of the oxide's by up to 0.06 eV (6% of a shift of 1 eV). In four stacks, twice the area moved eight of the oxide's lines by −0.07 to +0.12 eV. It raised most those whose hole draws part of an electron into the oxide, as happens where the barrier is low. ", "notes": ["No value is given where the hole and its periodic images pull an empty level of the oxide down to the Fermi level, and so draw electrons from the metal, which sudden photoemission need not do. That is so in r²SCAN, LAK and PBEsol for Hf223 in the clean stack, Hf252 in the clean stack, Hf275 in the clean stack and Hf223 with the defect."], "conventions": "A shift is positive where the binding energy is higher, and counts from a layer's mean line in the clean stack: O 1s and Hf 4f from that of the amorphous HfO₂ and Ta 4f from that of the electrode. A mean line is that of the layer's regular inner atoms, with their mean initial state and the mean screening of up to three of them. In the oxide they are those 3 to 5.5 Å from the metal, which screens them more than it would a thick film, and so unevenly that this zero is uncertain by a few tenths of an eV. A shift's initial-state part is that of the core's Kohn–Sham level in the ground state, and its final-state part is the rest, which comes from how the hole is screened. Each binding energy is calculated as a difference from the same line in a gas, and put on an absolute scale by the measured O 1s at 539.9 eV in H₂O (as given in Huang, J. Chem. Theory Comput., 20, 7990, 2024). A shift uses no measured value. Bader charges are our DFT code's, in r²SCAN, without the hole. Atoms keep their numbers in the clean stack. A depth counts from the plane that divides two layers, which an interface's own atoms can lie on either side of. Added atoms follow the last. A change is an atom's binding energy with the defect, less its own in the clean stack. Places in Å count from the defect's centre, with z across the layers.", "mean_lines_of_the_clean_stack": [{"line": "Ta 4f", "layer": "electrode", "inner_atoms": 13, "of_which_a_hole_counts_in_the_mean": 1, "shift_eV": "the zero", "Ta 4f binding energy from the Fermi level, less that of gaseous TaF₅ from the vacuum, eV": {"r²SCAN": -11.86, "LAK": -11.78, "PBEsol": -11.39}, "standard_deviation_of_their_initial_state_shifts_in_PBEsol_eV": 0.17}, {"line": "Hf 4f", "layer": "amorphous HfO₂", "inner_atoms": 18, "of_which_a_hole_counts_in_the_mean": 0, "shift_eV": "the zero", "standard_deviation_of_their_initial_state_shifts_in_PBEsol_eV": 0.24}, {"line": "O 1s", "layer": "amorphous HfO₂", "inner_atoms": 33, "of_which_a_hole_counts_in_the_mean": 3, "shift_eV": "the zero", "O 1s binding energy from the Fermi level, eV": {"r²SCAN": 531.04, "LAK": 531.08, "PBEsol": 531.12}, "standard_deviation_of_their_initial_state_shifts_in_PBEsol_eV": 0.27, "part of the line that is screening by the other layers, in the continuum model, eV": -0.31}], "the_same_atoms_in_the_clean_stack": [{"atom": "Hf223", "place": "3.6 Å into the amorphous HfO₂ from the electrode's outer plane at interface 1", "bonds_angstrom": {"O170": 2.006, "O198": 2.01, "O145": 2.022, "O254": 2.038, "O265": 2.15}, "bader_charge": 2.68}, {"atom": "Ta116", "place": "0.4 Å outside the electrode's outer plane at interface 1", "bonds_angstrom": {"O243": 1.974, "O302": 2.091, "N122": 2.129, "N111": 2.234, "N82": 2.305, "N112": 2.364, "N106": 2.438}, "bader_charge": 2.48, "Ta 4f shift, eV": {"r²SCAN": 1.15, "LAK": 1.18, "PBEsol": 1.02}, "parts_of_PBEsol's_shift_eV": {"initial_state": 0.99, "final_state": 0.03}, "Ta 4f binding energy from the Fermi level, less that of gaseous TaF₅ from the vacuum, eV": {"r²SCAN": -10.71, "LAK": -10.6, "PBEsol": -10.37}}, {"atom": "O198", "place": "4.0 Å into the amorphous HfO₂ from the electrode's outer plane at interface 1", "bonds_angstrom": {"Hf223": 2.01, "Hf143": 2.077, "Hf173": 2.135}, "bond_angles_degrees": [106, 108, 125], "bader_charge": -1.33, "O 1s shift, eV": {"r²SCAN": 0.42, "LAK": 0.42, "PBEsol": 0.39}, "parts_of_PBEsol's_shift_eV": {"initial_state": 0.28, "final_state": 0.11}, "O 1s binding energy from the Fermi level, eV": {"r²SCAN": 531.46, "LAK": 531.5, "PBEsol": 531.52}, "its_gain_of_electrons_with_the_hole_in_r²SCAN": 0.0}], "with_the_defect": [{"place": "2.2 Å into the amorphous HfO₂ from the electrode's outer plane at interface 1", "new_bonds_angstrom": {"Ta116–O314": 1.99, "Ta126–O243": 2.07, "Hf173–O314": 2.17, "Hf223–O314": 2.03}, "broken_bonds_angstrom": {"N92–Ta126": 2.88, "Hf173–O197": 2.97}, "atoms_with_a_hole": [{"atom": "O314", "which": "added", "place": "2.2 Å into the amorphous HfO₂ from the electrode's outer plane at interface 1", "bonds_angstrom": {"Ta116": 1.986, "Hf223": 2.033, "Hf173": 2.174}, "bond_angles_degrees": [105, 113, 140], "bader_charge": -1.25, "O 1s shift, eV": {"r²SCAN": -0.71, "LAK": -0.76, "PBEsol": -0.6}, "parts_of_PBEsol's_shift_eV": {"initial_state": -0.37, "final_state": -0.23}, "O 1s binding energy from the Fermi level, eV": {"r²SCAN": 530.32, "LAK": 530.31, "PBEsol": 530.53}, "its_gain_of_electrons_with_the_hole_in_r²SCAN": 0.0}, {"atom": "Hf223", "which": "bonded to the added O", "place": "3.6 Å into the amorphous HfO₂ from the electrode's outer plane at interface 1", "bonds_angstrom": {"O170": 2.027, "O314": 2.033, "O145": 2.05, "O198": 2.075, "O254": 2.129, "O265": 2.189}, "bader_charge": 2.69}, {"atom": "Ta116", "which": "bonded to the added O", "place": "0.5 Å outside the electrode's outer plane at interface 1", "bonds_angstrom": {"O314": 1.986, "O302": 2.06, "O243": 2.118, "N122": 2.186, "N111": 2.195, "N106": 2.45, "N82": 2.458, "N112": 2.519}, "bader_charge": 2.61, "Ta 4f shift, eV": {"r²SCAN": 1.27, "LAK": 1.3, "PBEsol": 1.12}, "parts_of_PBEsol's_shift_eV": {"initial_state": 1.05, "final_state": 0.07}, "Ta 4f binding energy from the Fermi level, less that of gaseous TaF₅ from the vacuum, eV": {"r²SCAN": -10.59, "LAK": -10.47, "PBEsol": -10.27}, "change_eV": {"r²SCAN": 0.12, "LAK": 0.12, "PBEsol": 0.1}, "parts_of_PBEsol's_change_eV": {"initial_state": 0.06, "final_state": 0.04}}, {"atom": "O198", "which": "2.4 Å from the defect's centre", "place": "4.1 Å into the amorphous HfO₂ from the electrode's outer plane at interface 1", "bonds_angstrom": {"Hf143": 1.999, "Hf223": 2.075, "Hf173": 2.126}, "bond_angles_degrees": [105, 109, 113], "bader_charge": -1.31, "O 1s shift, eV": {"r²SCAN": 0.12, "LAK": 0.11, "PBEsol": 0.12}, "parts_of_PBEsol's_shift_eV": {"initial_state": 0.01, "final_state": 0.11}, "O 1s binding energy from the Fermi level, eV": {"r²SCAN": 531.15, "LAK": 531.18, "PBEsol": 531.24}, "its_gain_of_electrons_with_the_hole_in_r²SCAN": 0.0, "change_eV": {"r²SCAN": -0.31, "LAK": -0.32, "PBEsol": -0.27}, "parts_of_PBEsol's_change_eV": {"initial_state": -0.26, "final_state": -0.01}}], "near_atoms_angstrom": {"O314": [0.0, 0.0, 0.0], "Ta116": [0.88, 0.32, -1.75], "Hf223": [-0.32, -1.49, 1.34], "Hf173": [-0.42, 1.83, 1.1], "O243": [1.29, 1.89, -0.38], "O198": [-1.47, 0.15, 1.88], "O302": [2.38, -0.4, -0.53], "O254": [-1.12, -2.23, -0.49], "O217": [-1.88, 1.72, -0.42], "N112": [-1.49, -0.11, -2.48], "O138": [1.46, 1.26, 2.16], "N111": [1.08, -1.75, -2.44], "O145": [1.46, -2.16, 2.1], "Hf189": [3.05, 1.19, 0.75], "Ta123": [-1.01, -2.13, -2.43], "N106": [0.18, 2.56, -2.47], "Ta117": [-1.87, 2.02, -2.39]}, "PBEsol's initial-state changes of the near atoms' lines, with no hole, eV": {"Ta116 4f": 0.06, "Hf223 4f": -0.5, "Hf173 4f": 0.32, "O243 1s": 0.23, "O198 1s": -0.26, "O302 1s": -0.25, "O254 1s": -0.27, "O217 1s": 0.09, "N112 1s": -0.2, "O138 1s": 0.07, "N111 1s": 0.06, "O145 1s": -0.15, "Hf189 4f": -0.24, "Ta123 4f": 0.1, "N106 1s": -0.01, "Ta117 4f": 0.08}}], "agreement_of_the_functionals_on_the_changes": {"margin": 0.1, "all methods": {"on_each_atom's_sign": {"agree": 1, "disagree": 0, "too_close_to_tell": 1}, "on_each_pair's_order": {"agree": 1, "disagree": 0}}, "LAK against r²SCAN": {"on_each_atom's_sign": {"agree": 2, "disagree": 0}, "on_each_pair's_order": {"agree": 1, "disagree": 0}, "mean_difference": -0.005, "mean_absolute_difference_as_percent_of_the_mean_size": 2.3, "mean_absolute_difference_in_changes_between_atoms_as_percent_of_their_mean_size": 2.3}, "PBEsol against r²SCAN": {"on_each_atom's_sign": {"agree": 1, "disagree": 0, "too_close_to_tell": 1}, "on_each_pair's_order": {"agree": 1, "disagree": 0}, "mean_difference": 0.01, "mean_absolute_difference_as_percent_of_the_mean_size": 14.0, "mean_absolute_difference_in_changes_between_atoms_as_percent_of_their_mean_size": 14.0}}, "median minutes for one hole on 32 CPUs, with each functional starting from the last one's orbitals": {"PBEsol": 13.5, "r²SCAN": 8.8, "LAK": 13.3}, "run_times": ["single points of the ground state in VASP, in PBEsol, then r²SCAN, then LAK, 2 runs (313 to 314 atoms): 2,313 to 2,441 s each on 32 vCPUs (AMD EPYC).", "single points with a core hole in VASP, in PBEsol, then r²SCAN, then LAK, 13 runs (313 to 314 atoms): 1,181 to 5,182 s each on 32 vCPUs (AMD EPYC, Intel Xeon)."]}